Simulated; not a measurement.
{"formula": "CsCuZrS3", "space_group": "Cmcm", "property": "relaxed structure and ground state", "method": {"name": "revPBE", "program": "dft", "in_general": "The crystal is relaxed with density functional theory in a plane-wave PAW code, using revPBE, a GGA functional, with spin. DFT starts from a learned potential's guess (PET-MAD or PET-OMat) where that lies near the starting structure, and from the starting structure too where the guess goes far. A few collinear magnetic orders are tried wherever a moment survives, and the relaxation keeps the starting symmetry unless such an order lowers it. All this is at 0 K, for perfectly ordered crystals, without zero-point energy, spin–orbit coupling, a Hubbard U or long-range dispersion forces."}, "values": {"volume_Å3_per_atom": 25.43, "density_g_per_cm3": 4.18, "formation_energy_eV_per_atom": -1.229, "band_gap_eV": 0.71, "least_direct_gap_eV": 0.71, "magnetic_order": "none"}, "structure": {"cell": {"a": 3.841, "b": 15.964, "c": 9.952}, "sites": [["Cs", "4c", 0, 0.2571, 0.25], ["Cu", "4c", 0, 0.5318, 0.25], ["Zr", "4a", 0, 0, 0], ["S", "4c", 0, 0.9455, 0.25], ["S", "8f", 0, 0.393, 0.5517]], "relaxed_in": "revPBE", "starting_structure": "a calculated one from the Alexandria database", "before_relaxation": {"space_group": "Cmcm", "cell": {"a": 3.808, "b": 15.649, "c": 9.885}, "sites": [["Cs", "4c", 0, 0.2571, 0.25], ["Cu", "4c", 0, 0.532, 0.25], ["Zr", "4a", 0, 0, 0], ["S", "4c", 0, 0.9441, 0.25], ["S", "8f", 0, 0.3905, 0.5526]]}}, "notes_on_the_results": {"notes": ["Relaxed CsCuZrS₃: space group Cmcm, 12 atoms in the primitive cell, 25.43 Å³ per atom, 4.18 g/cm³", "Neighbours: Cs has 8 S (2 at 3.57, 4 at 3.65 and 2 at 3.70 Å). Cu has 4 S (2 at 2.31 and 2 at 2.36 Å) and 4 Zr at 3.18 Å [CuS₄ tetrahedron, angles 108 to 117°]. Zr has 6 S (4 at 2.62 and 2 at 2.64 Å) and 4 Cu at 3.18 Å [ZrS₆ octahedron, angles 86 to 94°]. S1 has 2 Cu at 2.36 Å (109° apart), 2 Zr at 2.64 Å and 2 Cs at 3.57 Å. S2 has 1 Cu at 2.31 Å, 2 Zr at 2.62 Å and 3 Cs (2 at 3.65 and 1 at 3.70 Å). The shortest Cs–Cs distance is 3.84 Å, Cu–Cu 3.84 Å and Zr–Zr 3.84 Å.", "Formation energy: −1.229 eV per atom, from bcc Cs (space group Im-3m), fcc Cu (space group Fm-3m), hcp Zr (space group P6_3/mmc) and orthorhombic S₈ (space group Fddd).", "Magnetism: no moments survive from a start with parallel spins.", "Band gap (revPBE): 0.71 eV, direct, at Γ."]}, "run_times": {"this_calculation": ["The learned potential PET-MAD, first guess at the structure, which DFT may not use (12 atoms): 10 s on 4 vCPUs (Intel Xeon).", "revPBE single point, 3 runs (12 atoms): from 17 s (144 k-points) to 20 s (160 k-points) on 4 vCPUs (Intel Xeon), summing to 57 s.", "revPBE relaxation (12 atoms, 81 k-points, 5 steps): 20 s on 4 vCPUs (Intel Xeon).", "revPBE single point with band energies (12 atoms, 80 k-points, bands at 99 k-points): 6 s on 16 vCPUs (AMD EPYC).", "revPBE single point with band energies (12 atoms, 80 k-points, bands at 8 k-points): 16 s on 4 vCPUs (Intel Xeon).", "Together these used 8.5 vCPU-minutes."]}}